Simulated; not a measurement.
{"formula": "CdS", "space_group": "R3m", "property": "Seebeck coefficient against doping and temperature", "of": {"carriers": "electrons"}, "method": {"name": "Boltzmann equation at a constant relaxation time, on HSE06's bands with spin–orbit coupling, as our own script fitted them to its levels and r²SCAN's", "program": "The DFT code and BoltzTraP2 26.3.1", "known_error": "In our only tests with gaps over 1 eV in r²SCAN, on three oxides and TiCoSb, whose gaps reach 2.2 eV, it fell short of all 14 measured coefficients, typically by a third. Our checks add no k-points between the lines that a note describes, so a value can occasionally be off by several times what they show, above all where many bands cross near an edge, as in a supercell."}, "notes": ["Each mass is that of one parabolic band with as many electrons and the same conductivity or Seebeck coefficient.", "The values without an axis are for grains of all orientations side by side.", "While one sign of carrier conducts, the coefficient depends on how the relaxation time changes with energy, and not on its length. The second set of values has scattering in proportion to the density of states, which in doped crystals missed measurements by more, nearly always falling short, and sometimes had the wrong sign.", "The highest power factor is sought among the dopings of 10¹⁷ to 10²¹ per cm³ that give the coefficient the carriers' own sign, and leave the Fermi level within 0.5 eV of the gap.", "Doping only moves the Fermi level in the static crystal's bands, which is crude at 10²¹ per cm³. Phonon drag and polarons are left out, and whether the crystal can be so doped or so heated isn't calculated.", "The remaining notes are on the crystal's structure and ground state.", "The gap in r²SCAN+rVV10 is typically 20 to 30% too narrow, by our tests."], "caution": "Some of these results are doubtful; see the notes after them.", "structure": {"cell": {"a": 4.142, "c": 50.553}, "sites": [["Cd", "3a", 0, 0, 0], ["Cd", "3a", 0, 0, 0.1333], ["Cd", "3a", 0, 0, 0.2666], ["Cd", "3a", 0, 0, 0.4], ["Cd", "3a", 0, 0, 0.5333], ["S", "3a", 0, 0, 0.0502], ["S", "3a", 0, 0, 0.1835], ["S", "3a", 0, 0, 0.3168], ["S", "3a", 0, 0, 0.4502], ["S", "3a", 0, 0, 0.5835]], "relaxed_in": "r²SCAN+rVV10", "starting_structure": "a calculated one from the Alexandria database"}, "values": {"net_doping_per_cm3": [1e+18, 1e+19, 1e+20, 1e+21], "seebeck_coefficient_microvolt_per_K": {"300 K": [-271, -105, -28, null], "600 K": [-362, -177, -54, null], "900 K": [-417, -226, -79, null]}, "seebeck_coefficient_with_scattering_by_density_of_states_microvolt_per_K": {"300 K": [-225, -70, -11, null], "600 K": [-310, -130, -23, null], "900 K": [-361, -173, -37, null]}, "seebeck_coefficient_by_axis_microvolt_per_K": {"a": {"300 K": [-271, -105, -28, null], "600 K": [-362, -177, -55, null], "900 K": [-417, -226, -81, null]}, "c": {"300 K": [-271, -105, -27, null], "600 K": [-362, -177, -52, null], "900 K": [-416, -225, -75, null]}}, "conductivity_over_relaxation_time_1e18_per_ohm_m_s": {"300 K": [0.15, 1.5, 12, null], "600 K": [0.15, 1.4, 12, null], "900 K": [0.14, 1.3, 11, null]}, "conductivity_over_relaxation_time_by_axis_1e18_per_ohm_m_s": {"a": {"300 K": [0.15, 1.4, 11, null], "600 K": [0.14, 1.4, 11, null], "900 K": [0.13, 1.3, 11, null]}, "c": {"300 K": [0.16, 1.5, 12, null], "600 K": [0.15, 1.5, 12, null], "900 K": [0.14, 1.4, 12, null]}}, "fermi_level_above_the_conduction_band_bottom_eV": {"300 K": [-0.01, 0.09, 0.38, null], "600 K": [-0.08, 0.06, 0.38, null], "900 K": [-0.18, 0.02, 0.36, null]}, "conductivity_mass_in_electron_masses": {"300 K": [0.18, 0.19, 0.24, null], "600 K": [0.19, 0.2, 0.24, null], "900 K": [0.2, 0.21, 0.25, null]}, "seebeck_mass_in_electron_masses": {"300 K": [0.17, 0.18, 0.2, null], "600 K": [0.18, 0.18, 0.2, null], "900 K": [0.18, 0.19, 0.2, null]}, "highest_power_factor_over_relaxation_time_1e10_W_per_m_K2_s": {"300 K": 1.7, "600 K": 4.6, "900 K": 8.2}, "doping_at_that_power_factor_per_cm3": {"300 K": 6e+18, "600 K": 2e+19, "900 K": 3e+19}, "seebeck_coefficient_at_that_power_factor_microvolt_per_K": {"300 K": -136, "600 K": -135, "900 K": -138}, "gap_of_these_bands_eV": 2.2}, "ground_state": {"method": "r²SCAN+rVV10", "program": "dft", "energy_above_hull_meV_per_atom": 0, "magnetic_order": "none"}, "notes_on_the_results": {"notes": ["The bands are r²SCAN's, corrected by a fit to HSE06's own levels at 34 k-points. Near the edges the fit misses a point that is left out of it by about 4 meV, on average.", "The bands have a gap of 2.20 eV, against a gap of 1.63 eV in r²SCAN with spin–orbit coupling.", "The sums count the calculated bands' states within 1.2 eV of the band edges, with BoltzTraP2's limit on the Fermi function's argument (fd._FD_XMAX) set to 60. For the second set, our script finds the mean squared velocity at each energy in bins of 0.005 meV, on up to eight randomly shifted k-meshes.", "BoltzTraP2 interpolated the bands from 458 k-points that symmetry leaves distinct, and misses further points near the edges by about 1 meV. The crystal's lattice planes lie up to 16.9 Å apart, so each k-point near a band edge was put on a line of 16 across the zone, at right angles to those planes. As a check, the sums were repeated with lines of half as many, and with a Fourier series that is smoother from one line to the next, each time with other random shifts. That changes the given tables of Seebeck coefficients and conductivities by 1% or less, with a coefficient's size taken as at least 86 μV/K and at most 500.", "A null Seebeck coefficient at one doping is where the Fermi level would lie over 0.5 eV beyond the gap, which wasn't calculated."]}, "run_times": {"this_property": ["r²SCAN single point, 2 runs (10 atoms): 10 s (49 k-points) and 20 s (196 k-points) on 4 vCPUs (AMD EPYC).", "r²SCAN single point with band energies, 2 runs (10 atoms, 49 k-points): 9 s (bands at 3 k-points) and 16 s (bands at 28 k-points) on 4 vCPUs (AMD EPYC).", "r²SCAN+SOC single point with band energies, 3 runs (10 atoms, 49 k-points): from 8 s (bands at 21 k-points) to 35 s (bands at 47 k-points) on 16 vCPUs, summing to 52 s.", "r²SCAN+SOC single point with band energies (10 atoms, 49 k-points, bands at 4 k-points): 35 s on 4 vCPUs (Intel Xeon).", "Gaussian-process model of a hybrid's correction to the bands, 3 runs: 1 s each on 4 vCPUs (Intel Xeon), summing to 3 s.", "HSE06+SOC single point with band energies, 2 runs (10 atoms, 16 k-points, light settings): 2.9 min (bands at 12 k-points) and 3.7 min (bands at 18 k-points) on 16 vCPUs (AMD EPYC).", "r²SCAN+SOC single point with band energies, 4 runs (10 atoms, 49 k-points, bands at 99 k-points): 65 to 89 s each on 16 vCPUs (Intel Xeon), summing to 5.5 min.", "BoltzTraP2, band interpolation and Boltzmann transport, 3 runs (10 atoms, 28 bands): from 23 s (238 irreducible k-points) to 63 s (458 irreducible k-points) on 4 vCPUs (AMD EPYC), summing to 2.1 min.", "Together these used 3.7 vCPU-hours."]}}